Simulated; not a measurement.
{"formula": "Ge3(PO4)F3", "space_group": "P1", "property": "surface energy and band edges", "of": {"face": "(0 0 1)", "terminations": ["F, with Ge at 0.90 Å and O at 1.52 Å beneath it as cut", "Ge, with F at 0.36 Å beneath it as cut"]}, "method": {"name": "r²SCAN on a slab", "program": "dft"}, "notes": ["The cut breaks 3.3 Ge–F (1.98 Å) bonds per nm², for the two new faces together.", "The slab's two sides differ, so its energy and stress are their means, and any pair of numbers is in the order of the terminations.", "The slab is bare and stoichiometric. A learned potential (PET-OMat) chose its cut.", "The remaining notes are on the crystal's structure and ground state.", "The gap in r²SCAN is typically 20 to 30% too narrow, by our tests."], "caution": "Some of these results are doubtful; see the notes after them.", "values": {"mean_surface_energy_J_per_m2": null, "ionisation_energy_eV": null, "electron_affinity_eV": null}, "structure": {"cell": {"a": 4.625, "b": 6.728, "c": 6.973, "alpha": 113.21, "beta": 104.53, "gamma": 102.87}, "sites": [["Ge", "1a", 0, 0, 0], ["Ge", "1a", 0.0281, 0.4015, 0.6592], ["Ge", "1a", 0.7539, 0.6857, 0.3051], ["P", "1a", 0.4536, -0.0039, 0.6116], ["O", "1a", 0.0987, 0.9638, 0.5747], ["O", "1a", 0.4508, 0.788, 0.4095], ["O", "1a", 0.6089, 0.9953, 0.8337], ["O", "1a", 0.6142, 0.2257, 0.62], ["F", "1a", 0.2047, 0.4433, 0.9397], ["F", "1a", 0.76, 0.8808, 0.1537], ["F", "1a", 0.8916, 0.6817, 0.7885]], "relaxed_in": "r²SCAN", "starting_structure": "a calculated one from the Alexandria database", "slab": {"atoms": 33, "thickness_A": 17.8, "surface_cell": {"a": 4.62, "b": 6.73, "gamma": 102.9}}}, "ground_state": {"method": "r²SCAN", "program": "dft", "energy_above_hull_meV_per_atom": 16, "magnetic_order": "none"}, "notes_on_the_results": {"notes": ["As cut, the slab has an electric field inside, from a polar cut or from charge that passes between its sides, and it wasn't relaxed. Another termination of this face needn't have one. Such a field tilts a slab's levels, and makes its energy depend on its thickness. So its figures are unreliable, and none is given as a value."], "on_the_method": {"known_error": "None applies, since it gives no value."}}, "run_times": {"this_property": ["The learned potential PET-OMat, first guess at the structure, which DFT may not use (11 atoms): 14 s on 4 vCPUs (AMD EPYC).", "The learned potential PET-OMat, screening and relaxations of candidate slabs, 5 runs (at most 128 atoms): from 2.8 min (1 face) to 10 min (13 faces) on 16 vCPUs (AMD EPYC), summing to 22 min.", "r²SCAN single point, 20 runs: from 8 s (22 atoms, 45 k-points) to 5.1 min (66 atoms, 60 k-points, cell with vacuum) on 16 vCPUs, summing to 20 min.", "r²SCAN single point, 5 runs (11 atoms): from 12 s (75 k-points) to 27 s (72 k-points) on 4 vCPUs, summing to 87 s.", "r²SCAN relaxation in a fixed cell, 2 runs (9 k-points, cell with vacuum, 9 steps): 38 s (44 atoms) and 73 s (66 atoms) on 16 vCPUs (AMD EPYC).", "r²SCAN single point with band energies (66 atoms, 9 k-points, bands at 20 k-points, cell with vacuum): 66 s on 16 vCPUs (AMD EPYC).", "r²SCAN single point with band energies, 2 runs (11 atoms, bands at 1 k-point): 10 s (36 k-points) and 10 s (45 k-points) on 4 vCPUs (AMD EPYC).", "HSE06 single point with band energies (11 atoms, 36 k-points, bands at 7 k-points): 13 s on 16 vCPUs (AMD EPYC).", "HSE06 single point (44 atoms, 4 k-points, cell with vacuum): 53 s on 16 vCPUs (Intel Xeon).", "Together these used 12 vCPU-hours.", "These runs were for 7 cuts of its faces together."]}}